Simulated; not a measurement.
{"what": "Modifying a surface, as before an etch: added H, on bare Au(100)", "coverage": "4 H atoms in the cell, which is 3.0 per nm², or 1/4 for each (1×1) cell of the unreconstructed face", "series": "The coverage changes, through 1, 4, 8, 12, 16, 24 and 32 in the cell.", "method": "Plane-wave PAW DFT in our DFT code, with a smooth cutoff centred on 570 eV, a Γ-centred 3×3 mesh, a dipole correction, and Gaussian smearing of 0.2 eV, extrapolated to zero. Slabs and gases were relaxed in r²SCAN+rVV10. RPBE and rev-vdW-DF2 are single points on the r²SCAN+rVV10 structures and lattice, and of those only rev-vdW-DF2 has dispersion. The cell keeps the untreated lattice, so a modified layer can be strained. Energies have no zero-point, thermal or spin–orbit terms, and none is a barrier. Each slab's energy had a search for lower electronic states, spin-polarised ones included. Each gas is the lowest of a few shapes, in each functional's own lowest spin, which needn't be the measured ground state.", "starting_surface": "Au₈₀, over 134.5 Å². The slab was cut from the bulk crystal, with 5 atomic layers. The lowest 2 are held at the bulk's places. It lacks any reconstruction that needs a larger cell or another number of atoms, which the real clean face can have.", "search": "Basin hopping with short anneals, on the learned potentials PET-MAD-XS and PET-MAD-S (1.6), which have no spin, tried 10,847 structures, with the added atoms on the surface, in its bonds and beneath it. The lowest structures with other added elements were also tried here, first on a learned potential. The surface's own atoms could move, but none was added or lost. A structure didn't count if a molecule had come off (but for a hydride that hydrogen bonds hold), if two like added atoms had bonded, if one lay among the held atoms, or if it stood over 6 Å above the starting top. DFT calculated 16 of them and relaxed 14, with PET-MAD-S choosing the optimiser's steps. DFT ranked them without spin, apart from the few that had a search for lower states. The lowest in this cell needn't be the real surface's form, nor one that it can reach.", "known_errors": "This kind's check against measurements passed for structures, and missed for energies and levels. In r²SCAN+rVV10, 25 bond lengths of adatoms on metals, Si and Ge were off by a mean 1.3% (0.03 Å), and the commonest site was right in all 30 layers, though for I on Ni(100) the lowest structure was a rebuilt one, and not the measured overlayer. It overbound H, O, Cl and I on metals by a mean 12% of the bond to the free atom (0.41 eV in 14 cases, against a mark of 8%), and by 28% in the four with a halogen. On those 14, rev-vdW-DF2 erred by 12% and RPBE by 5%. They take the lowest calculated coverage, which can be below the measured one. In r²SCAN+rVV10, eight changes of a work function, ionisation energy or electron affinity were off by a mean 38% (0.51 eV, against a mark of 25%), and 11 of 12 measured signs were right. The largest error was 87% (2.6 eV), for O on diamond, where the search found a rebuilt layer that the real surface needn't have. Against nine measured enthalpies of reactions among main-group gases, the bare electronic energies were off by a mean 2% (0.16 eV) in r²SCAN+rVV10, 8% in RPBE, 5% in rev-vdW-DF2 and 2% in HSE06. Against four of tungsten's fluorides, which also lack spin–orbit coupling, r²SCAN+rVV10 overbound by a mean 7% (0.9 eV). Removal energies haven't been checked against measurements, and aren't etch rates. They can jump by several eV between coverages, with how well the hole heals. Of about 1,600 whose remaining atoms another calculation also reached, a fifth were over 10% lower with the rest in its lowest known form. RPBE's removal energies can be far below the others'. In one test each on Si, TiN and HfO₂, relaxing the slabs in RPBE at its own volume raised them by 1, 5 and 19% (up to 0.65 eV), which closed under a fifth of that difference. A second search, twice as hard and from another seed, ended over 0.05 eV a cell above or below the first in 3 of 78 plain overlayers, and in 33 of 76 rebuilt layers. Those 33 differed by a median 3% of the mean reaction energy (0.04 eV), and four by over 10%. On the same structures and one k-point, VASP differed from our DFT code by a mean 0.7% in both 173 reaction energies (0.01 eV) and 100 removal energies (0.03 eV).", "lowest_structure_in_r²SCAN+rVV10": "The added atoms lie on the surface, and break none of its back bonds.", "reaction_energies_eV (negative is downhill)": [{"reaction": "1/2 H₂(g) → H(surface)", "mean_from_the_starting_surface": {"r²SCAN+rVV10": -0.02, "RPBE": 0.23, "rev-vdW-DF2": 0.07}, "methods_on_its_sign": "too near zero to tell", "mean_from_1_to_4_in_the_cell": {"r²SCAN+rVV10": -0.03, "RPBE": 0.22, "rev-vdW-DF2": 0.06}}, {"reaction": "H(g) → H(surface)", "mean_from_the_starting_surface": {"r²SCAN+rVV10": -2.35, "RPBE": -2.06, "rev-vdW-DF2": -2.35}, "methods_on_its_sign": "they agree"}], "taking_off_an_atom": {"about": "The energy to take one atom of the surface into the gas, alone or with ligands from within 5 Å. PET-MAD-S ranked up to 12 unlike atoms that have enough within that reach, mostly with only their own and the nearest others, and DFT relaxed what the easiest of those left behind. That had no further search, so each value is an upper bound on its reaction's energy in this cell. A lone atom was taken from a modified site. Bonds and moves are net changes, since a like atom can drop into the hole. Only these products were tried.", "from_this_surface": [{"leaves_as": "Au(g)", "its_unpaired_electrons_in_r²SCAN+rVV10": 1, "energy_eV": {"r²SCAN+rVV10": 4.49, "RPBE": 2.93, "rev-vdW-DF2": 4.0}, "methods_on_the_sign": "they agree", "bonds_cut": {"Au–Au": 8, "Au–H": 1}, "atoms_tried": 1, "largest_move_of_the_rest_Å": 0.59}, {"leaves_as": "AuH(g)", "its_unpaired_electrons_in_r²SCAN+rVV10": 0, "energy_eV": {"r²SCAN+rVV10": 3.24, "RPBE": 1.7, "rev-vdW-DF2": 2.75}, "methods_on_the_sign": "they agree", "bonds_cut": {"Au–Au": 8, "Au–H": 2}, "its_ligands": "It had none of its 1 ligand, and took 1 from other atoms.", "atoms_tried": 2, "largest_move_of_the_rest_Å": 0.2}], "from_the_starting_surface": [{"leaves_as": "Au(g)", "its_unpaired_electrons_in_r²SCAN+rVV10": 1, "energy_eV": {"r²SCAN+rVV10": 4.23, "RPBE": 2.85, "rev-vdW-DF2": 3.81}, "methods_on_the_sign": "they agree", "bonds_cut": {"Au–Au": 8}, "atoms_tried": 1, "largest_move_of_the_rest_Å": 0.12}]}, "the_modified_layer": {"about": "All in r²SCAN+rVV10, as means over each group. For the surface's own atoms, two numbers are the values before and after the modification. Bonds are judged by distance. A back bond joins two of the starting surface's atoms, other than H and terminal groups, and counts as broken once it's 25% longer or another atom has gone into it. ICOHP (more negative for a stronger covalent bond, and not a bond energy) and the bond order ICOBI come from our DFT code's own, still provisional projection, and compare only between bonds of the same elements. Bader's charges are left out where their basins are in doubt. Löwdin's depend on the projection, and show only trends.", "added_atoms": [{"atoms": "4 H, bonded to 2 Au", "height_over_those_Å": 0.94, "Bader_charge_e": -0.07, "Löwdin_charge_e": -0.25, "H–Au": {"length_Å": 1.762, "ICOHP_eV": -2.05, "ICOBI": 0.29}}], "lowest_and_highest_added_atom_over_the_starting_top_Å": [1.02, 1.02], "mean_distance_to_the_nearest_like_added_atom_Å": {"H": 3.04}, "the_surface's_atoms": [{"atoms": "8 Au, bonded to 1 H of the added atoms", "rise_Å": 0.08, "Bader_charge_e": [-0.05, 0.01], "change_of_Löwdin_charge_e": 0.15, "back_bonds_an_atom": {"before": 8.0, "kept": 8.0}, "kept_back_bonds": {"to": "Au", "length_Å": [2.891, 2.923], "ICOHP_eV": [-0.71, -0.64], "ICOBI": [0.116, 0.1]}}], "broken_back_bonds_in_the_cell": 0}, "levels_eV": {"work_function_before_and_after": {"r²SCAN+rVV10": [5.12, 5.15], "RPBE": [4.85, 4.88], "rev-vdW-DF2": [5.31, 5.31]}, "its_change": {"r²SCAN+rVV10": 0.02, "RPBE": 0.03, "rev-vdW-DF2": 0.01}}, "other_structures": {"others_that_r²SCAN+rVV10_relaxed_to_within_0.01_to_0.2_eV_a_cell": 8, "some_with_other_sites_or_bonds (which needn't be the next lowest)": [{"r²SCAN+rVV10_energy_above_this_one_eV_a_cell": 0.28, "added_atoms": "4 H bonded to 2 Au. Broken bonds of the surface's own: 8. New ones: 8."}]}, "structure": {"about": "Relaxed in r²SCAN+rVV10, in Cartesian Å, and without its 48 deepest atoms.", "cell": [[11.597, 0.0, 0.0], [0.0, 11.597, 0.0], [0.0, 0.0, 28.0]], "added": ["H 11.60 10.08 11.20", "H 5.80 10.08 11.20", "H 11.59 1.52 11.20", "H 5.80 1.52 11.20"], "others": ["Au 4.30 1.50 10.26", "Au 7.29 10.10 10.26", "Au 10.10 1.50 10.26", "Au 1.49 10.10 10.26", "Au 10.10 10.10 10.26", "Au 1.49 1.50 10.26", "Au 4.30 10.10 10.26", "Au 7.29 1.50 10.26", "Au 7.25 7.22 10.14", "Au 10.14 7.22 10.14", "Au 1.45 7.22 10.14", "Au 4.34 7.22 10.14", "Au 7.25 4.38 10.14", "Au 10.14 4.38 10.14", "Au 4.34 4.38 10.14", "Au 1.45 4.38 10.14", "Au 8.70 0.00 8.26", "Au 2.90 0.00 8.26", "Au 2.90 8.74 8.17", "Au 8.70 8.74 8.17", "Au 8.70 2.86 8.17", "Au 2.90 2.86 8.17", "Au 5.80 0.00 8.14", "Au 11.60 0.00 8.14", "Au 5.80 8.71 8.12", "Au 11.60 8.71 8.12", "Au 11.60 2.89 8.12", "Au 5.80 2.89 8.12", "Au 11.60 5.80 8.11", "Au 5.80 5.80 8.11", "Au 2.90 5.80 8.10", "Au 8.70 5.80 8.10"]}, "run_times": ["r²SCAN+rVV10 relaxation of the starting surface in our DFT code, with other functionals' single points (80 atoms): 1,830 s on 16 vCPUs (AMD EPYC).", "r²SCAN+rVV10 relaxations of a gas in our DFT code, with other functionals' single points, 4 runs (1 to 2 atoms): 29 to 249 s each on 8 vCPUs (AMD EPYC, AMD EPYC 9755).", "relaxations with the treatment undone, on the learned potential PET-MAD-S (1.6): 20 s on 32 vCPUs (Intel Xeon Platinum 8488C).", "r²SCAN+rVV10 relaxations of the surfaces that products leave behind, in our DFT code, with other functionals' single points, 2 runs (79 to 82 atoms): 999 to 2,730 s each on 32 vCPUs (AMD EPYC).", "basin hopping on the learned potentials PET-MAD-XS and PET-MAD-S (1.6), 2 runs (84 atoms): 939 to 1,067 s each on 16 vCPUs (AMD EPYC).", "r²SCAN+rVV10 relaxations of a coverage's candidates in our DFT code, with other functionals' single points (84 atoms): 3,921 s on 32 vCPUs (AMD EPYC).", "relaxations with a learned potential, and not DFT (84 atoms): 2 s on one shared H100."]}